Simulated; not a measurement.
{"formula": "SrCaMgP2", "space_group": "Cmc2_1", "property": "lattice thermal conductivity", "of": {"temperature_K": 300}, "method": {"name": "the phonons' Boltzmann equation with three-phonon, four-phonon and isotope scattering, and wave-like tunnelling between branches, on forces from r²SCAN+rVV10", "program": "The DFT code, phono3py 4.13 and FourPhonon 1.3, with our own scripts for the force constants", "known_error": "In our test of r²SCAN near 300 K on 44 crystals that are bonded in three dimensions, it lay typically 13% above single crystals' measured values and 50% above polycrystals', and one in ten was off by a factor of 2."}, "notes": ["The crystal is taken as perfectly ordered, and any mixing of its elements on one kind of site, as in a solid solution, would usually lower the conductivity, and greatly if their masses differ widely.", "The conductivity is a mean over directions, for the perfect lattice as it is at 0 K, whether or not that survives to this temperature.", "The force constants were fitted to the forces in 142 randomly displaced supercells, with Born charges found by perturbation theory with r²SCAN.", "The strongest bonds set the cubic forces' share, which says little of a loosely held atom.", "The carriers' medians are weighted by the heat that each mode carries, and that of the free path needn't be the product of the other two. These medians follow whichever modes still carry the heat, so more scattering can raise them.", "Branches are counted from the lowest at each wavevector.", "The phonons' mesh has 810 wavevectors, and a listed mode's share of the heat is that of all its equivalent wavevectors together. The modes nearest Γ also stand for the longer waves that the mesh misses, so their shares, and those of the lowest frequencies, depend on the mesh.", "Tunnelling between branches is in the conductivity, and is left out of the shares of the heat and of the medians.", "An element's sites are numbered in the order in which the structure lists them.", "Wavevectors q are in the reciprocal axes of the conventional cell. After ≡ comes the shortest equivalent one.", "The remaining notes are on the crystal's structure and ground state.", "The gap in r²SCAN+rVV10 is typically 20 to 30% too narrow, by our tests."], "values": {"conductivity_W_per_m_K": 3.5, "conductivity_by_axis_W_per_m_K": {"a": 4.5, "b": 2.6, "c": 3.3}, "isotopically_pure_conductivity_W_per_m_K": 3.5, "conductivity_in_100_nm_grains_W_per_m_K": 2.4, "conductivity_by_axis_within_one_100_nm_grain_W_per_m_K": {"a": 3.1, "b": 1.6, "c": 2.4}, "frequency_below_which_heat_is_carried_in_100_nm_grains_cm-1": {"50%": 69, "90%": 217}, "percent_of_heat_by_the_lowest_three_branches_in_100_nm_grains": 62, "lattice_thermal_diffusivity_mm2_per_s": 2.3, "isochoric_heat_capacity_MJ_per_m3_K": 1.54, "heat_carriers": {"median_free_path_nm": 36, "median_speed_km_per_s": 3.0, "median_lifetime_ps": 11, "percent_of_heat_capacity_that_carries_half_the_heat": 0.73}, "frequency_below_which_heat_is_carried_cm-1": {"50%": 53, "90%": 185}, "percent_of_heat_by_frequency_cm-1": {"0 to 25": 14, "25 to 50": 33, "50 to 75": 21, "75 to 100": 10, "100 to 125": 5, "125 to 150": 4, "150 to 175": 2, "175 to 200": 2, "200 to 225": 2, "225 to 250": 2, "over 250": 4}, "percent_of_heat_by_branch": {"1": 23, "2": 23, "3": 27, "4": 3, "5": 2, "6": 2, "7 to 30": 19}, "modes_that_carry_the_most_heat": [{"branch": 3, "at": "q = (1/15, 0, 0)", "equivalent_wavevectors": 2, "frequency_cm-1": 33, "speed_km_per_s": 6.2, "lifetime_ps": 46, "percent_of_heat": 3.6}, {"branch": 3, "at": "q = (0, 1/3, 1/9)", "equivalent_wavevectors": 4, "frequency_cm-1": 48, "speed_km_per_s": 5.4, "lifetime_ps": 20, "percent_of_heat": 2.5}, {"branch": 1, "at": "q = (1/15, 0, 1/9)", "equivalent_wavevectors": 4, "frequency_cm-1": 21, "speed_km_per_s": 2.7, "lifetime_ps": 95, "percent_of_heat": 2.5}, {"branch": 3, "at": "q = (1/15, 1/3, 1/9)", "equivalent_wavevectors": 8, "frequency_cm-1": 59, "speed_km_per_s": 5.5, "lifetime_ps": 11, "percent_of_heat": 2.4}, {"branch": 3, "at": "q = (1/15, 0, 1/9)", "equivalent_wavevectors": 4, "frequency_cm-1": 44, "speed_km_per_s": 5.7, "lifetime_ps": 21, "percent_of_heat": 2.4}, {"branch": 2, "at": "q = (1/15, 1/3, 1/9)", "equivalent_wavevectors": 8, "frequency_cm-1": 35, "speed_km_per_s": 3.4, "lifetime_ps": 28, "percent_of_heat": 2.4}, {"branch": 3, "at": "q = (0, 1/3, 0)", "equivalent_wavevectors": 2, "frequency_cm-1": 38, "speed_km_per_s": 5.6, "lifetime_ps": 26, "percent_of_heat": 2.3}, {"branch": 3, "at": "q = (0, 0, 1/9)", "equivalent_wavevectors": 2, "frequency_cm-1": 23, "speed_km_per_s": 4.0, "lifetime_ps": 66, "percent_of_heat": 2.2}], "heat_capacity_weighted_anharmonic_linewidth_percent_of_frequency": 1.6, "cubic_forces_at_classical_thermal_displacements_percent_of_harmonic": 17, "four_phonon_percent_of_heat_carrying_phonons_scattering": 5, "tunnelling_percent_of_conductivity": 4}, "structure": {"cell": {"a": 4.263, "b": 16.576, "c": 6.967}, "sites": [["Sr", "4a", 0, 0.2002, 0], ["Ca", "4a", 0, 0.0303, 0.3127], ["Mg", "4a", 0, 0.4048, 0.1521], ["P", "4a", 0, 0.1683, 0.5574], ["P", "4a", 0, 0.4431, 0.5201]], "relaxed_in": "r²SCAN+rVV10", "starting_structure": "a calculated one from the Open Quantum Materials Database"}, "ground_state": {"method": "r²SCAN+rVV10", "program": "dft", "energy_above_hull_meV_per_atom": 0, "magnetic_order": "none"}, "notes_on_the_results": {"notes": ["The conductivity would be 5% higher without four-phonon scattering, and unchanged in the relaxation-time approximation.", "Our own correction for the longest sound waves, which phono3py's mesh samples poorly, gives 14% of the conductivity.", "The grains' walls are taken to scatter every phonon. The conductivity in grains includes 0.16 W/(m K) of tunnelling, which was calculated again with the walls' scattering added to the modes' widths. The values by axis within one grain include tunnelling.", "Tunnelling isn't calculated again for the mean values without four-phonon scattering and with one isotope of each element, but is held at 0.15 W/(m K).", "By the fitted force constants, the lowest optical mode at Γ is 91 cm⁻¹, with 64% of its kinetic energy on Sr, 16% on P, 10% on Mg and 10% on Ca; and the lowest mode of the waves that double the cell, at q = (1, 0, 1/2) ≡ (0, 1, 1/2), is 45 cm⁻¹, with 66% of its kinetic energy on Sr and 18% on P (14% on P1). A mode can be low because its atoms are heavy, so these shares needn't show which atom is held most loosely.", "A separate calculation of its harmonic spectrum, by frozen waves, found no imaginary mode at its own wavevectors."]}, "run_times": {"this_property": ["Drawing of randomly displaced supercells: 1 s on 4 vCPUs (AMD EPYC).", "r²SCAN+rVV10 single point, 116 runs: from 8 s (50 atoms, 4 k-points) to 31 s (50 atoms, 24 k-points) on 16 vCPUs, summing to 25 min.", "r²SCAN+rVV10 single point, 30 runs (30 atoms): from 15 s to 29 s (both of those: 8 k-points) on 4 vCPUs (AMD EPYC), summing to 10 min.", "r²SCAN DFPT permittivity and Born charges with their ground state (10 atoms, 60 k-points, 270-point k-mesh for the density and further k-points of its own for the field's response): 49 s on 16 vCPUs (AMD EPYC).", "phono3py and FourPhonon, phonon Boltzmann transport with three-phonon scattering and randomly sampled four-phonon processes, after a fit of force constants to given forces (10 atoms, 810 three-phonon q-points): 3.5 min on 16 vCPUs (Intel Xeon).", "Together these used 8.4 vCPU-hours."]}}